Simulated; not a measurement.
{"formula": "CuInO2", "space_group": "P6_3/mmc", "property": "point defect", "of": {"defect": "Cr on Cu's site"}, "method": {"name": "r²SCAN supercell at one k-point, searched from several starting structures in PBEsol, corrected for its size, and set against HSE06's band edges", "program": "VASP 6.6.1, with our DFT code for the band edges and the permittivity, and pydefect 0.10.1 for the correction", "known_error": "Twenty-nine levels of Ti to Cu, nearly all in tetrahedral semiconductors, were 0.2 eV from measured ones on average, but both in gaps of over 3.5 eV were 0.8 too high; formation energies were 0.5 eV off for Schottky and Frenkel pairs, nearly all in halides, and a like calculation of neutral oxygen vacancies was 0.8 eV off."}, "notes": ["Charges from +3 to −1 were calculated, in a supercell of 72 atoms whose images lie 9.9 Å apart. There, at one mean-value k-point, away from Γ, VASP relaxed 26 defect structures with PBEsol, and then, with r²SCAN, the best at each charge that the defect held. A relaxation stops, often at its first step in the second functional, once it is predicted to gain under 4 meV more in the first or 8 meV in the second, and that gain is counted. One that runs out of steps may have up to 50 meV left. The size correction (after Kumagai and Oba) uses a static permittivity of 6.7 to 9.0 by axis.", "O₂ is taken as no richer than at 1000 K and 1 bar, and all else is at 0 K.", "The remaining notes are on the crystal's structure and ground state.", "r²SCAN binds monovalent Cu in oxides too weakly against divalent Cu and the metal, by about 0.1 eV for each Cu atom in our test against measurement. So it makes Cu₂O unstable against CuO and Cu, though the real one is stable.", "r²SCAN puts Cu's and Ag's filled d levels too high, so such a compound's gap is typically 0.8 to 1.5 eV too narrow, and can close."], "caution": "Some of these results are doubtful; see the notes after them.", "structure": {"cell": {"a": 3.307, "c": 11.545}, "sites": [["Cu", "2c", "1/3", "2/3", 0.25], ["In", "2a", 0, 0, 0], ["O", "4f", "1/3", "2/3", 0.0916]], "relaxed_in": "r²SCAN", "starting_structure": "a calculated one from the Open Quantum Materials Database"}, "values": {"host_band_gap_eV": 1.68, "stable_charges": [1, 0], "transition_levels": [{"charges": "+1/0", "above_valence_band_eV": 1.2, "below_conduction_band_eV": 0.48}], "formation_energy_with_fermi_level_at_valence_band_top_eV": {"+2": 3.11, "+1": 2.52, "0": 3.72}, "formation_energy_with_fermi_level_in_mid_gap_eV": 3.36, "growth_for_these_energies": {"favours_the_defect": "most", "chemical_potentials_from_elements_at_0_K_eV": {"Cr": -3.96, "Cu": 0.0}, "in_equilibrium_with": ["the phases into which the crystal would decompose, in its place", "solid CuO from the Materials Project", "solid CuCrO₂ from the Materials Project"]}, "unpaired_electrons": {"+1": 4, "0": 5}, "capture_of_a_carrier": {"charge_before": 0, "captures": "hole", "zero_phonon_line_eV": 1.2, "relaxation_energy_eV": 0.26, "mean_phonon_energy_meV": 70, "huang_rhys_factor": 3.8, "classical_barrier_to_nonradiative_capture_eV": 0.84, "emission_peak_if_radiative_eV": 0.94, "emission_width_at_300_K_eV": 0.34}}, "ground_state": {"method": "r²SCAN", "program": "our DFT code", "energy_above_hull_meV_per_atom": 21, "magnetic_order": "none"}, "notes_on_the_results": {"notes": ["Aligned by the mean electrostatic potential, HSE06's valence-band top lies 0.79 eV below r²SCAN's, and its conduction-band bottom 0.20 eV above r²SCAN's, whose gap is 0.69 eV with the supercell's settings. Unless it is said below, a deep level stays put while those edges move, so its depth changes by that edge's shift.", "At a charge of +1, with four unpaired electrons and 93% of the atoms' spin on one Cr, it has 2 O at 1.92 Å, where Cu had 2 O at 1.83 Å. At a charge of 0, with five unpaired electrons and 86% of the atoms' spin on one Cr, it has 2 O at 1.94 Å, where Cu had 2 O at 1.83 Å.", "These energies put the crystal 21 meV per atom above its competing phases of other formulas, which is within the functional's error, so it is taken as level with them, which narrows the chemical potentials' range or fixes them.", "At a charge of 0 the defect can capture a hole from the valence-band top, which frees 1.20 eV. The atoms then move, by 1.2 amu^½ Å in mass-weighted distance, and give 0.26 eV to phonons, so the emission peaks at 0.94 eV. Of that relaxation, 0.16 eV is the correction for the cell's size, mostly for the ions' polarisation beyond it. The motion and its forces are only those within the cell. By the forces that set off that motion, the phonons' mean energy is 70 meV, and so the Huang–Rhys factor is 3.8. That makes the band 0.32 eV wide at half its height in the cold, and 0.34 eV at 300 K. The two states' parabolas cross 0.84 eV up, which is the classical barrier to capture without light. Any error in HSE06's gap passes into these energies. Stiff modes rule the phonons' mean energy, so the Huang–Rhys factor is a lower bound. This isn't the light of a transition within Cr's own d or f shells, which wasn't calculated. In our tests in GaN, this method's emission peaks were 0.15 to 0.9 eV too low.", "At a charge of +1 at least one starting structure didn't settle, or rearranged the whole cell, and is left out. Where Cr has a partly filled d or f shell, its levels are less sure, since r²SCAN misplaces such a shell.", "These numbers aren't settled, and are only for information. With the Fermi level at the valence-band top, the formation energy came out at 9.30 eV at a charge of −1.", "With the Fermi level at the valence-band top, the formation energy is 4.24 eV at a charge of +3. By these runs that charge is never stable, and in a larger cell the defect may not keep it.", "At a charge of +2, where it isn't stable, the last carriers may be the band's own, which only so small a cell holds near the defect. Only the nearest neighbours are listed, so longer bonds may be left out."]}, "run_times": {"this_property": ["Our DFT code, r²SCAN single point (8 atoms, 98 k-points): 5 s on 4 vCPUs (AMD EPYC).", "Our DFT code, HSE06 single point with band energies (8 atoms, 192 k-points, bands at 2 k-points): 37 s on 16 vCPUs (AMD EPYC).", "Our DFT code, r²SCAN single point with band energies (8 atoms, 243 k-points, bands at 4 k-points): 5 s on 4 vCPUs (AMD EPYC).", "Our DFT code, r²SCAN DFPT Γ-point phonons, permittivity and Born charges with their ground state (8 atoms, 300 k-points, further k-points of its own for the field's response): 36 s on 16 vCPUs (AMD EPYC).", "pydefect, finite-size charge corrections, 26 runs: 2 to 3 s each on 4 vCPUs, summing to 58 s.", "Its runs, timed or not, include those on the perfect crystal, and any on an element, but not those behind its hull of competing phases."]}}